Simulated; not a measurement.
{"conductor": "Ir (fcc)", "boundary": "Σ9 (114)[1-10] symmetric tilt boundary", "disorientation_deg": 38.9, "guest": "Al", "series": ["The resistance that guests add to the Σ9 (114)[1-10] symmetric tilt boundary of Ir (fcc)", "The resistance that Al adds to conductors' grain boundaries"], "method": "Landauer transmission at zero bias between two semi-infinite perfect crystals, from plane-wave PAW DFT in our DFT code, in r²SCAN, PBEsol, LAK (the meta-GGA of Lebeda, Aschebrock and Kümmel) and PBEsol+SOC (with spin–orbit coupling), all on one structure. The junction's potential comes from a slab of 117 atoms, with about 15 Å or more of each crystal, k-points that span 38 Å or more, a Gaussian smearing of 0.1 eV and no search for lower electronic states. Each crystal's potential comes from a bulk run of its own. The plane waves fade out smoothly around 570 eV in r²SCAN, 330 eV in PBEsol, 570 eV in LAK and 330 eV in PBEsol+SOC. The conductance per area, G, is averaged over the electrons' energies at 300 K, with the atoms at rest, and is summed over 491 inequivalent k-points in r²SCAN, which the program refined. With G₁ and G₂ the perfect crystals' ballistic conductances, the specific resistance is 1/G − (1/G₁ + 1/G₂)/2, a formula that takes the arriving electrons' directions to be randomised. 1 fΩ m² is 10⁻¹⁵ Ω m². Those sizes and methods are of the cell with 3.19 guests per nm². The clean boundary has the same cutoffs, in its own repeat.", "structure_found_by": "The clean boundary is flat, ordered and at 0 K. 18,417 trials on interatomic potentials, ranked by the learned potential PET-MAD, proposed its forms. r²SCAN relaxed the best in a periodic bicrystal, whose boundaries are about 12 Å apart, and this is the lowest that ended soundly, or the simplest that ties with it. It was then set between two perfect crystals at r²SCAN's lattice, which were held at the offset of that bicrystal's grains, and r²SCAN relaxed the 23 Å between them again, in a slab with about 7 Å or more of each. At 0.8 guests per nm², a learned potential proposed the guest's sites, r²SCAN relaxed 7 of them, and the lowest sound one was taken. Each denser cell starts from that site in a smaller repeat, with no new search, so it needn't be the lowest form at its coverage, and whether it would form wasn't calculated. Every cell was relaxed as a bicrystal with guests at one of its two boundaries, whose grains could part and slide, and then between perfect crystals as the clean one was. The guests are an ordered array, and not a random one. The dilute guest had no moment over 0.1 μB, so no cell has spin.", "tests": "On 15 ordered grain boundaries in 11 conductors, 25 Å of each crystal in the slab changed the resistance by at most 0.5%. Relaxing a region about 10 Å thicker around each of those boundaries changed its resistance by at most 2%. As a second code, SIESTA with TBtrans repeated 200 of our smaller ordered boundaries in PBEsol, on the same structures and by the same formula. Of those, 95 had a guest, and 183 were drawn at random. It gave no result on 2 more. Our DFT code's whole resistance differed from SIESTA's by a median 1.3%, and by at most 20%. In seven null tests, in which the guest was the host's own atom in a shaken supercell, the resistance came within 1.5% of the clean boundary's, and our margin for a real change is twice that. Without the refined run, what the guests add in the main method moved by a median 0.2% of the clean boundary's resistance, and by at most 3%, in 51 cells of 19 cases. A null test at copper's coherent twin was then 3.6% off, so without that run the margin is 7% at a boundary that reflects under a tenth.", "lab_check": "We found no usable measurement of what a known amount of an impurity adds to a boundary's resistance. On elemental metals' clean boundaries this method missed its lab check, as in earlier studies, since real polycrystals resisted up to several times as much.", "doubts": ["Some of these results are doubtful; see the notes after them."], "the_dilute_site": {"about": "In r²SCAN, PBEsol and RPBE, on r²SCAN's structures, scaled to each method's lattice, at a fixed length and at 0 K. A negative energy favours the boundary over the guest's lowest site in the bulk. In 20 tests, twice the area moved such an energy by about 0.04 eV on average (3 to 6% of the mean size), and by 0.2 eV at most. The lab check above isn't of these energies.", "sort": "in place of Ir", "distance_from_the_boundary's_plane_A": 0.44, "segregation_energy_eV": {"r²SCAN": -0.36, "PBEsol": -0.42, "RPBE": -0.36}}, "by_coverage": [{"guests_per_nm2": 0.8, "guests'_spacing_along_their_rows_and_between_those_A": [10.9, 11.5], "doubts": ["Some of these results are doubtful; see the notes after them."], "results": {"r²SCAN": {"specific_resistance_fOhm_m2": 0.577, "conductance_per_fOhm_m2": 0.9374, "perfect_crystal's_ballistic_conductance_per_fOhm_m2": 2.04, "percent_of_channels_reflected": 54.1, "program's_estimate_of_the_k_sum's_error_in_the_conductance_percent": 0.7}, "PBEsol": {"specific_resistance_fOhm_m2": 0.569, "conductance_per_fOhm_m2": 0.9488, "perfect_crystal's_ballistic_conductance_per_fOhm_m2": 2.06, "percent_of_channels_reflected": 54.0, "program's_estimate_of_the_k_sum's_error_in_the_conductance_percent": 0.7}, "LAK": {"specific_resistance_fOhm_m2": 0.6, "conductance_per_fOhm_m2": 0.9115, "perfect_crystal's_ballistic_conductance_per_fOhm_m2": 2.01, "percent_of_channels_reflected": 54.7, "program's_estimate_of_the_k_sum's_error_in_the_conductance_percent": 0.7}, "PBEsol+SOC": {"specific_resistance_fOhm_m2": 0.612, "conductance_per_fOhm_m2": 0.8877, "perfect_crystal's_ballistic_conductance_per_fOhm_m2": 1.94, "percent_of_channels_reflected": 54.3, "program's_estimate_of_the_k_sum's_error_in_the_conductance_percent": 0.8}}, "clean_boundary's_specific_resistance_fOhm_m2": {"r²SCAN": 0.55, "PBEsol": 0.543, "LAK": 0.57, "PBEsol+SOC": 0.584}, "added_resistance_fOhm_m2": {"r²SCAN": 0.027, "PBEsol": 0.026, "LAK": 0.031, "PBEsol+SOC": 0.028}, "added_as_percent_of_the_clean": {"r²SCAN": 5, "PBEsol": 5, "LAK": 5, "PBEsol+SOC": 5}, "agreement": "All 4 methods with a value have it raise the resistance, by 5%.", "in_r²SCAN": {"guest's_neighbours_within_1.25_times_its_shortest_bonds_A": {"Ir": [2.54, 2.54, 2.59, 2.59, 2.59, 2.59, 2.79, 2.79, 3.12, 3.12, 3.15]}, "widening_over_the_clean_boundary_A": -0.02, "grains'_slide_from_the_start_A": 0.0, "largest_change_in_a_distance_under_3.5_A_from_the_start_A": 0.02, "guest's_Bader_charge_e": 2.26}, "notes_on_the_results": {"doubts": ["In r²SCAN and PBEsol and LAK and PBEsol+SOC this cell or the clean one lacks the second, refined self-consistent run, so their difference is less sure."]}}, {"guests_per_nm2": 3.19, "guests'_spacing_along_their_rows_and_between_those_A": [2.7, 11.5], "doubts": ["Some of these results are doubtful; see the notes after them."], "results": {"r²SCAN": {"specific_resistance_fOhm_m2": 0.657, "conductance_per_fOhm_m2": 0.8741, "perfect_crystal's_ballistic_conductance_per_fOhm_m2": 2.05, "percent_of_channels_reflected": 57.4, "program's_estimate_of_the_k_sum's_error_in_the_conductance_percent": 0.8}, "PBEsol": {"specific_resistance_fOhm_m2": 0.639, "conductance_per_fOhm_m2": 0.8898, "perfect_crystal's_ballistic_conductance_per_fOhm_m2": 2.06, "percent_of_channels_reflected": 56.9, "program's_estimate_of_the_k_sum's_error_in_the_conductance_percent": 0.7}, "LAK": {"specific_resistance_fOhm_m2": 0.688, "conductance_per_fOhm_m2": 0.8448, "perfect_crystal's_ballistic_conductance_per_fOhm_m2": 2.02, "percent_of_channels_reflected": 58.1, "program's_estimate_of_the_k_sum's_error_in_the_conductance_percent": 0.8}, "PBEsol+SOC": {"specific_resistance_fOhm_m2": 0.689, "conductance_per_fOhm_m2": 0.8319, "perfect_crystal's_ballistic_conductance_per_fOhm_m2": 1.95, "percent_of_channels_reflected": 57.3, "program's_estimate_of_the_k_sum's_error_in_the_conductance_percent": 0.8}}, "clean_boundary's_specific_resistance_fOhm_m2": {"r²SCAN": 0.55, "PBEsol": 0.543, "LAK": 0.57, "PBEsol+SOC": 0.584}, "added_resistance_fOhm_m2": {"r²SCAN": 0.107, "PBEsol": 0.097, "LAK": 0.119, "PBEsol+SOC": 0.105}, "added_as_percent_of_the_clean": {"r²SCAN": 19, "PBEsol": 18, "LAK": 21, "PBEsol+SOC": 18}, "agreement": "All 4 methods with a value have it raise the resistance, by 18% to 21%.", "in_r²SCAN": {"guest's_neighbours_within_1.25_times_its_shortest_bonds_A": {"Ir": [2.51, 2.51, 2.56, 2.56, 2.58, 2.58], "Al": [2.72, 2.72]}, "widening_over_the_clean_boundary_A": -0.08, "grains'_slide_from_the_start_A": 0.05, "largest_change_in_a_distance_under_3.5_A_from_the_start_A": 0.19, "guest's_Bader_charge_e": 2.24}, "notes_on_the_results": {"doubts": ["In r²SCAN and PBEsol and LAK and PBEsol+SOC this cell or the clean one lacks the second, refined self-consistent run, so their difference is less sure."]}}], "the_boundary": {"about": "In r²SCAN, for the clean boundary in the periodic bicrystal. A bond joins atoms within 3.28 Å. An atom is disturbed if its neighbours lie, as a root mean square, over a tenth of the shortest bond from their places in either grain.", "lattice_constants_A": [3.845, 3.845, 3.845], "energy_J_m2": 1.63, "excess_volume_A3_per_A2": 0.31, "repeat's_area_A2": 31.4, "the_boundary's_plane_is": "no mirror or glide plane", "disturbed_atoms_per_nm2": 38.3, "net_bonds_missing_per_nm2": 19.1, "shortest_distances_A": {"bicrystal": {"Ir–Ir": 2.56}, "bulk": {"Ir–Ir": 2.72}}}, "structure_at_3.19_guests_per_nm2": {"guest's_place_among_the_atoms_between_counted_from_0": 25, "repeat_in_the_plane_A": [[2.7188, 0.0, 0.0], [0.0, 11.5349, 0.0]], "lower_crystal": {"fills_the_heights_below_A": 0.013, "vectors_A": [[-2.7188, 0.0, 0.0], [0.0, -11.5349, 0.0], [1.3594, -4.4858, 0.4531]], "atoms_A": [["Ir", 2.04, 1.383, 5.677]]}, "atoms_between_A": [["Ir", 2.04, 9.075, 0.247], ["Ir", 0.68, 4.589, 0.693], ["Ir", 2.04, 0.098, 1.154], ["Ir", 0.68, 7.155, 1.602], ["Ir", 2.04, 2.662, 2.037], ["Ir", 0.68, 9.72, 2.528], ["Ir", 2.04, 5.228, 2.953], ["Ir", 0.68, 0.742, 3.408], ["Ir", 2.04, 7.799, 3.871], ["Ir", 0.68, 3.292, 4.294], ["Ir", 2.04, 10.373, 4.813], ["Ir", 0.68, 5.877, 5.206], ["Ir", 2.04, 1.374, 5.683], ["Ir", 0.68, 8.454, 6.142], ["Ir", 2.04, 3.926, 6.519], ["Ir", 0.68, 10.985, 7.091], ["Ir", 2.04, 6.546, 7.465], ["Ir", 0.68, 1.954, 7.969], ["Ir", 2.04, 9.072, 8.459], ["Ir", 0.68, 4.625, 8.656], ["Ir", 2.04, 0.102, 9.494], ["Ir", 0.68, 7.151, 9.771], ["Ir", 2.04, 2.792, 10.081], ["Ir", 0.68, 9.64, 10.753], ["Ir", 0.68, 4.927, 11.17], ["Al", 0.68, 1.796, 11.943], ["Ir", 2.04, 7.046, 12.159], ["Ir", 2.04, 11.184, 12.39], ["Ir", 2.04, 4.45, 13.283], ["Ir", 0.68, 9.008, 13.52], ["Ir", 2.04, 1.924, 14.11], ["Ir", 0.68, 6.433, 14.499], ["Ir", 2.04, 10.877, 14.99], ["Ir", 0.68, 3.799, 15.473], ["Ir", 2.04, 8.311, 15.821], ["Ir", 0.68, 1.235, 16.355], ["Ir", 2.04, 5.746, 16.778], ["Ir", 0.68, 10.227, 17.226], ["Ir", 2.04, 3.174, 17.727], ["Ir", 0.68, 7.677, 18.117], ["Ir", 2.04, 0.617, 18.604], ["Ir", 0.68, 5.108, 19.042], ["Ir", 2.04, 9.587, 19.49], ["Ir", 0.68, 2.537, 19.974], ["Ir", 2.04, 7.029, 20.394], ["Ir", 0.68, 11.506, 20.861], ["Ir", 2.04, 4.466, 21.316], ["Ir", 0.68, 8.946, 21.764], ["Ir", 2.04, 1.894, 22.223], ["Ir", 0.68, 6.385, 22.665], ["Ir", 2.04, 10.866, 23.126]], "upper_crystal": {"fills_the_heights_above_A": 23.354, "vectors_A": [[2.7188, 0.0, 0.0], [0.0, 11.5349, 0.0], [-1.3594, 4.4858, 0.4531]], "atoms_A": [["Ir", 0.68, 10.227, 17.236]]}}, "notes_on_the_results": {"doubts": ["Few or none of the search's random starts led straight to this form, so a lower one may well exist."]}, "run_times": ["r²SCAN relaxation between two leads, in our DFT code (81 atoms): 20 s on one H200.", "r²SCAN relaxation of a bicrystal and its third vector, in our DFT code, 2 runs (200 atoms): 287 to 1,120 s each on 32 vCPUs (AMD EPYC, AMD EPYC 9755).", "r²SCAN relaxation between two leads, in our DFT code, in which at least one calculation stopped for want of memory: 1,145 s on 32 vCPUs (AMD EPYC 9755).", "r²SCAN relaxation between two leads, in our DFT code (324 atoms): 96 s on one H100.", "r²SCAN transmission in our DFT code (468 atoms): 2,982 s on one H100.", "PBEsol transmission in our DFT code (468 atoms): 875 s on one H100.", "LAK transmission in our DFT code (468 atoms): 3,950 s on one H100.", "transmission in our DFT code, with no result as it ran out of memory: 262 s on one H100.", "PBEsol+SOC transmission in our DFT code, in which at least one calculation stopped for want of memory: 4 s on 32 vCPUs (AMD EPYC).", "PBEsol+SOC transmission in our DFT code, 3 runs (117 to 468 atoms): 280 to 15,392 s each on one H100.", "r²SCAN transmission in our DFT code, 2 runs (117 atoms): 1,386 to 1,799 s each on 32 vCPUs (AMD EPYC, Intel Xeon).", "PBEsol transmission in our DFT code, 2 runs (117 atoms): 1,664 to 3,510 s each on 32 vCPUs (Intel Xeon).", "LAK transmission in our DFT code, 2 runs (117 atoms): 1,402 to 2,090 s each on 32 vCPUs (AMD EPYC 9755).", "r²SCAN relaxation of a bicrystal and its third vector, in our DFT code, 2 runs (50 atoms): 148 to 155 s each on 16 vCPUs (Intel Xeon, Intel Xeon 6975P-C).", "r²SCAN relaxation between two leads, in our DFT code (81 atoms): 382 s on 32 vCPUs (AMD EPYC 9755)."]}